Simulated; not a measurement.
{"formula": "BiGa2OF7", "space_group": "Imm2", "property": "a calculation that gave no result", "of": {"calculation": "a search for hops in a learned potential", "settings": {"ion": "F", "by": "interstitial"}}, "method": {"name": "a search for hops in a learned potential, for the crystal as relaxed in r²SCAN", "program": "UPET 0.3.1, and the DFT code"}, "notes": ["The remaining notes are on the crystal's structure and ground state.", "With spin–orbit coupling a gap in r²SCAN is usually too narrow, so it needn't be nearer the real one than the gap without."], "structure": {"cell": {"a": 5.9, "b": 7.218, "c": 7.317}, "sites": [["Bi", "2a", 0, 0, 0], ["Ga", "4c", 0.2466, 0, 0.4572], ["O", "2a", 0, 0, 0.2912], ["F", "2a", 0, 0, 0.6398], ["F", "2b", 0, 0.5, 0.1263], ["F", "2b", 0, 0.5, 0.7893], ["F", "8e", 0.2498, 0.2396, 0.9799]], "relaxed_in": "r²SCAN", "starting_structure": "a calculated one, made by putting other elements into a structure from the Materials Project or the Crystallography Open Database and relaxing it with the learned potential PET-OMat"}, "ground_state": {"method": "r²SCAN", "program": "dft", "energy_above_hull_meV_per_atom": 66, "magnetic_order": "none"}, "notes_on_the_results": {"notes": ["No barrier is given for interstitial F, since the search in the learned potential failed to reach the saddle of a hop that may decide the barrier, and a second search, in PET-OMat, gave no sound path either. So DFT had no sound path to calculate. The search ran in the learned potential PET-MAD, in a supercell of 88 atoms that repeats every 11.8 Å, with the crystal's lattice held. The interstitial and its saddles were then relaxed again in a cell of 264 atoms (14.4 Å), whose energies are given. The potential has no notion of charge. The interstitial can rest in several forms. Form A is a pair of F atoms 2.45 Å apart that share one F1 site. Form B, which is 0.04 eV lower, is a pair of F atoms 2.52 Å apart that share one F2 site. Form C, which is 0.04 eV lower, is spread out, with 3 F atoms off their sites in place of 2, whose sites span 2.62 Å. Form D, which is 0.17 eV higher, is at (0.50, 0.00, 0.97), with 2 Bi at 2.32 Å and 6 F at 2.59 Å. Energies are counted from the interstitial's lowest form. The interstitial's lowest hops are one from form B to form C, in which 2 atoms move together, by 0.94 and 0.80 Å, with its saddle at 0.07 eV; one from form C to form C, in which 3 atoms move together, by 2.73, 0.94 and 0.94 Å, at 0.12 eV; one from form B to form B, in which the interstitial only turns in place, 2 atoms moving by 1.37 and 1.37 Å, at 0.12 eV; one from form C to form C, in which the interstitial only turns in place, 4 atoms moving by 1.71, 1.71, 0.94 and 0.94 Å, at 0.14 eV; one from form C to form A, in which 4 atoms move together, by 1.66, 1.47, 1.34 and 0.94 Å, at 0.19 eV. Of 40 candidate hops, 15 were followed to a saddle, and 1 of those proved to be several hops in a row. The search dropped 16 of the 40 beforehand, for lying over about 5 eV halfway or for sliding to another resting place. As the potential relaxes them, without DFT, the hops that it followed to a saddle cross the crystal along a at 0.19 eV, which is at best an upper limit. That figure doesn't count as a value. Halfway along, and roughly relaxed by the potential in the smaller cell, one hop whose saddle wasn't reached lies at 0.17 eV. The search broke down there, so that is no result. The search was then repeated with PET-OMat as the potential. As the potential relaxes them, without DFT, the hops that it followed to a saddle cross the crystal along a at 0.13 eV, which is at best an upper limit. That figure doesn't count as a value. Halfway along, and roughly relaxed by the potential in the smaller cell, one hop whose saddle wasn't reached lies at 0.27 eV. The search broke down there, so that is no result. Every barrier, place, length and energy here, but the perfect crystal's, comes from structures that the learned potential relaxed and DFT didn't. Fixed settings of the search for hops, unless a run says otherwise: BFGS relaxes the defect's forms to 0.015 eV/Å or for 150 steps, whichever comes first. Each hop is first relaxed halfway along, in up to 5 of the roomiest ways past the atoms in between. Only hops that may bear on a barrier, and a few more, get a band, by one of those ways. Another way gets one only if its middle lies below that band's top, so a lower way can be missed. A band starts with 5 to 9 images between its ends, and has springs of 1 eV/Å² and the improved tangent. FIRE moves it to 0.3 eV/Å or for 25 steps, and then, with its top image climbing and looser limits for the others, to 0.04 eV/Å or for 80 steps. A band that passes a resting place is split there. A top image that hasn't settled is then moved on its own, by BFGS. A hop is given up if its ends relax to other places, if over 0.12 eV/Å is left on its top image, or if an atom jumps over 2.2 Å between images. In a larger cell BFGS relaxes each form and saddle to 0.01 eV/Å or for 110 steps, with a saddle kept from moving along its unstable mode, or along its band if none is found. It counts as lost there if its fastest atom's distance to one of its 4 nearest neighbours changes by over 0.3 Å. Any band still running 120 minutes into the search is stopped, and so is any relaxation at 180 minutes. Fixed settings of the denser bands in PET-MAD: up to 12 hops that still have no saddle, and may decide the easiest path or the barrier that was asked for, get such bands from two starts, and keep the lower. Those have 7 to 35 images between their ends, whatever number the run has set, and springs of 5 eV/Å². FIRE moves them whole for up to 250 steps, and only then do their top images climb, by BFGS. They are given up 220 minutes into the search, and in this potential the search's other two limits on time are 180 minutes longer than usual. Within one search, any second potential only recalculates the energies, with no atom moved, and its figures aren't given here.", "The remaining notes are on the crystal's structure and ground state.", "Without spin–orbit coupling, a wide gap in r²SCAN of an oxide of Bi is typically within about 10% of the measured edge of absorption."]}, "run_times": {"this_calculation": ["The learned potential PET-MAD, relaxations and nudged elastic bands for an interstitial's hops, then single points of the smaller cell in PET-OMat (89 atoms, at least 15 paths, minima and saddles relaxed again with 265 atoms): 67 min on 16 vCPUs (AMD EPYC).", "The learned potential PET-OMat, relaxations and nudged elastic bands for an interstitial's hops, then single points of the smaller cell in PET-MAD (89 atoms, at least 27 paths, minima and saddles relaxed again with 265 atoms): 68 min on 16 vCPUs (AMD EPYC).", "Together these used 36 vCPU-hours."]}}